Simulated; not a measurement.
{"formula": "SnSbSe", "space_group": "R-3m", "property": "spin–orbit splittings at the band edges", "method": {"name": "r²SCAN with spin–orbit coupling", "program": "dft", "known_error": "In our tests on 11 semiconductors with no atom heavier than tellurium, r²SCAN's split-off energies were typically 5% under the measured ones (in Carrier and Wei, arXiv:cond-mat/0403409), while its gaps are usually too narrow, and its spin splittings have had only one test against measurement (Sakano et al., arXiv:1205.3005)."}, "notes": ["The bands, and so the gap, were made self-consistent with spin–orbit coupling, with no atom moved.", "The crystal has an inversion, which with time reversal keeps every level twofold, so no band's spins are split.", "Coordinates of k are in the reciprocal axes of the conventional cell.", "The remaining notes are on the crystal's structure and ground state.", "The ground state's two gaps alone don't show whether spin–orbit coupling has inverted the bands."], "caution": "Some of these results are doubtful; see the notes after them.", "structure": {"cell": {"a": 4.16, "c": 35.794}, "sites": [["Sn", "6c", 0, 0, 0.0863], ["Sb", "6c", 0, 0, 0.3555], ["Se", "6c", 0, 0, 0.2092]], "relaxed_in": "r²SCAN+rVV10", "starting_structure": "a calculated one from the Alexandria database"}, "values": {"r²SCAN_gap_without_the_coupling_eV": 0.17, "r²SCAN_gap_with_the_coupling_eV": 0.08, "valence_top_at": "zone-boundary point k = (0, 0, 1.5)", "conduction_bottom_at": "zone-boundary point k = (0, 0, 1.5)", "valence_spin_splitting_meV": 0, "valence_spin_splitting_coefficient_α_eV_Å": 0, "conduction_spin_splitting_meV": 0, "conduction_spin_splitting_coefficient_α_eV_Å": 0}, "ground_state": {"method": "r²SCAN+rVV10", "program": "dft", "energy_above_hull_meV_per_atom": 57, "magnetic_order": "none"}, "notes_on_the_results": {"notes": ["In so narrow a gap the coupling may have inverted the bands, which this calculation doesn't check.", "Without the coupling, neither edge is a threefold level that lies clear of the other bands, so no split-off energy is given.", "The remaining notes are on the crystal's structure and ground state.", "In r²SCAN+rVV10, a gap as narrow as this crystal's is often half the real one, or less."]}, "run_times": {"this_property": ["r²SCAN single point, 2 runs (6 atoms): 7 s (64 k-points) and 8 s (338 k-points) on 4 vCPUs (AMD EPYC).", "r²SCAN single point with band energies, 3 runs (6 atoms, 128 k-points): from 6 s (bands at 15 k-points) to 10 s (bands at 89 k-points) on 4 vCPUs (AMD EPYC), summing to 23 s.", "r²SCAN+SOC single point with band energies (6 atoms, 100 k-points, with a search for the band edges over many further k-points): 12 s on 16 vCPUs (AMD EPYC).", "Together these used 5.7 vCPU-minutes."]}}